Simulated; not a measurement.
{"formula": "Cu2SnSe2S", "space_group": "Cmc2_1", "property": "optical response and colour of a metal", "method": {"name": "r²SCAN", "program": "dft", "known_error": "In our tests on 21 metals, its reflectance near 633 nm missed the measured one by 4 percentage points in the median, but by 19 to 28 in copper, TiN and AuAl₂, and in an earlier test by 38 in VN."}, "notes": ["The spectrum is that of independent particles, without local fields or spin–orbit coupling. The free electrons' damping isn't calculated, but taken as 0.1 eV. The transitions between bands are smeared by 0.1 eV, and their lifetimes, which would smooth peaks and dips, are left out.", "A reflectance is a flat surface's at normal incidence, and the colour is that of its mirror reflection in daylight. They and ε are means over polarisations. The film is free-standing and has that mean ε, and the sunlight is AM1.5G. The sphere is far smaller than the wavelength, and a value for a range is a mean over photon energy. The dip is the lowest clear local minimum from 390 to 750 nm, and its place is only rough.", "r²SCAN puts the filled d bands of Cu too high, so any transitions from them begin too low, in a true metal by some tenths of an eV.", "The remaining notes are on the crystal's structure and ground state.", "r²SCAN puts Cu's and Ag's filled d levels too high, so such a compound's gap is typically 0.6 to 1.1 eV too narrow, and can close."], "caution": "Some of these results are doubtful; see the notes after them.", "values": {"unscreened_plasma_energy_of_free_electrons_eV": null, "polarisation_of_plasmon_and_onset": "none, as they are those of the mean ε", "lowest_plasmon_eV": null, "interband_onset_eV": null, "reflectance_percent": {"450 nm": 27, "550 nm": 28, "633 nm": 35, "650 nm": 36}, "permittivity_at_633_nm": {"ε1": 6.6, "ε2": 9.4}, "dip_in_reflectance": {"wavelength_nm": 510, "reflectance_percent": 25}, "interband_ε2": {"0.5 eV": 5.2, "0.75 eV": 6.1, "1 eV": 8.7, "1.25 eV": 5.0, "1.5 eV": 7.2, "2 eV": 8.9, "3 eV": 6.2, "5 eV": 7.4}, "colour_CIELAB": {"L*": 61, "a*": 8, "b*": 3, "C*": 9}, "sunlight_absorbed_by_an_opaque_piece_percent": 68, "daylight_through_a_10_nm_film_percent": 53, "width_of_hyperbolic_range_eV": 0.0, "absorption_of_a_small_sphere_in_water_um2_per_um3": {"400 to 700 nm": 11, "700 to 1350 nm": 4.1}, "mean_interband_ε2_from_800_to_2500_nm": 6.5}, "structure": {"cell": {"a": 11.882, "b": 6.837, "c": 6.547}, "sites": [["Cu", "8b", 0.159, 0.1734, 0], ["Sn", "4a", 0, 0.3231, 0.5046], ["Se", "8b", 0.1769, 0.1563, 0.6335], ["S", "4a", 0, 0.3218, 0.115]], "relaxed_in": "r²SCAN", "starting_structure": "a calculated one from the Alexandria database"}, "ground_state": {"method": "r²SCAN", "program": "dft", "energy_above_hull_meV_per_atom": 40, "magnetic_order": "none"}, "notes_on_the_results": {"notes": ["In this method it is a semimetal, whose few free carriers depend on how the Fermi level is smeared. Their plasma energy comes out about 0.1 eV (0.1 along a, 0.2 along b and 0.1 along c), which is too rough to count as a value, and the plasmon gets none either.", "Up to 8 eV, the mean ε₂ of the transitions between bands has local peaks of 8.7 at 1.0 eV, 10 at 1.9 eV, 9.4 at 4.4 eV and 8.1 at 7.2 eV. It is already over 1 at 0.3 eV, the lowest energy that is looked at, so no onset is given.", "At 633 nm, by axis, ε is 9.2 + 9.4i along a, 6.2 + 6.2i along b and 4.4 + 13i along c. Depending on the polarisation, it reflects 36% along a, 28% along b and 42% along c, a contrast of 13 points by the unrounded values.", "Between 0.5 and 5 eV, a small sphere of it in water absorbs with its most prominent peak at 2.22 eV, where its cross-section for each volume is 14 μm² per μm³ and ε is 2.2 + 6.7i for the polarisation that absorbs most. By 5 eV that cross-section has risen further, to 47. The sphere's plasmon needs ε₁ near −3.5 and a small ε₂.", "From 5.02 eV to 5.31 eV, ε₁ is negative for one polarisation and positive for another, and that is the widest of several such stretches. But to count as hyperbolic it has to be larger in size than ε₂ in both, and no such range is 0.05 eV wide. Within that stretch it comes nearest at 5.20 eV, where ε is −0.92 + 6.5i along a, 1.3 + 5.8i along b and 3.0 + 5.4i along c."]}, "run_times": {"this_property": ["r²SCAN single point with independent-particle optics (12 atoms, 240 k-points, 76 empty bands): 60 min on 4 vCPUs (AMD EPYC)."]}}